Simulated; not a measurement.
{"formula": "LaZnAl3", "space_group": "I4mm", "property": "Bader charges", "method": {"name": "r²SCAN, with Bader's analysis of the density", "program": "our DFT code", "known_error": "In our tests on over 100 crystals, our DFT code's and VASP's mean charges of an element differed by 0.01 e in the median, and by about 0.3 e at most, in perchlorates, where our DFT code's match a calculation with all the electrons."}, "notes": ["Sites are numbered by element in the order of the structure's list, and are given only where an element's atoms differ by 0.05 e or more.", "A Bader charge is not an oxidation state: in a salt it's usually smaller, and in an alloy it also counts how the atoms share the space.", "Our own script averages the atoms' charges, and gives any maximum of the density on a bond between two like atoms of a non-metal or metalloid to those atoms.", "Electrons between the atoms, as in an electride, count as an atom's unless the density has a maximum there."], "values": {"mean_charges_e": {"La": 1.36, "Zn": -1.67, "Al": 0.1}, "charges_of_unlike_sites_e": {"Al1": -0.28, "Al2": 0.3}, "mean_basin_volumes_Å3": {"La": 23.4, "Zn": 24.7, "Al": 17.9}}, "structure": {"cell": {"a": 4.31, "c": 10.945}, "sites": [["La", "2a", 0, 0, 0], ["Zn", "2a", 0, 0, 0.3834], ["Al", "2a", 0, 0, 0.6101], ["Al", "4b", 0, 0.5, 0.2535]], "relaxed_in": "r²SCAN", "starting_structure": "a calculated one from the Alexandria database"}, "ground_state": {"method": "r²SCAN", "program": "our DFT code", "energy_above_hull_meV_per_atom": 0, "magnetic_order": "none"}, "run_times": {"this_property": ["Our DFT code, r²SCAN single point with Bader charges (5 atoms, 864 k-points): 13 s on 4 vCPUs (AMD EPYC)."]}}